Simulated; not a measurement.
{"material": "amorphous MgTiO₃ on GaN", "family": "amorphous insulators on GaN and silicon carbide", "design": {"channel": "GaN", "host": "Mg", "guest": "Ti", "share": 0.5, "nitrogen": 0}, "what": "one periodic stack of amorphous MgTiO₃ and GaN(0001), with two interfaces", "formula": "Ga120Mg24Ti24H18N120O81", "method": "Quenched from the melt with the learned potential PET-MAD, and partly relaxed in r²SCAN with the channel's inner planes held. The barriers use this stack's line-up, HSE06 edges for the channel, and dielectric-dependent PBE0 edges for the vibrating glass. The channel is two mirrored halves, whose backs are capped with hydrogen and face each other across a gap.", "check_against_measurements": {"summary": "Barriers for holes were compared with 18 photoemission values from three groups, mostly of simple oxides on GaN. A change of insulator within one group's values was 0.63 eV off, against 1.03 eV for predicting no change, but among the metal oxides alone it was hardly better than predicting no change. Barriers for electrons failed the same check (1.6 eV off, no better than no change), and oxynitrides, the interface's own dipole and the other properties are unchecked.", "properties": {"barrier for holes": {"bar": "missed, with an error in a change of 0.63 eV, where 0.5 was allowed and predicting no change gives 1.03", "least_change_taken_as_resolved": "0.65 eV"}}, "failed": {"barrier for electrons": "an error in a change of 1.63 eV, against a bar of 0.50 and 1.60 for predicting no change"}}, "known_limit": "Against 12 measured cases on GaN and SiC, ten of this method's conduction edges were within about 0.8 eV, as often high as low. MgO's was about 3 eV too low, and that of an oxide of Al and Ti 1.5 eV too high. So a change in the barrier for electrons between insulators was no better than predicting none.", "caveats": ["By our own rule, a cell is partly crystallised if its cations' strongest Bragg peak is over half a perfect crystal's. Glassy ones have 0.15 to 0.4 of it, and some lie between.", "The hybrid's gaps of these glasses can miss those of real films by about 2 eV either way. Silica's is 9.9 eV against a measured 8.9 (Afanas'ev and Stesmans, 2000), and MgO's barriers on GaN are 2.3 eV for holes and 0.1 for electrons, against a measured 1.2 and 2.8 (Supardan and colleagues, 2019)."], "against_photoemission": "This very pair wasn't compared. In the check's MgO on GaN, the insulator's conduction edge over the channel's valence edge is 2.91 eV below one group's measured value, and the barrier for holes is 1.12 eV above one group's measured value. In the check's TiO₂ on GaN, the insulator's conduction edge over the channel's valence edge is 0.53 eV above one group's measured value, and the barrier for holes is 0.34 eV above one group's measured value. This design may miss by another amount.", "quench_ps": 14.1, "partly_crystallised": false, "strongest_bragg_peak_of_the_cations": 0.266, "barriers_ev": {"electrons": 0.7, "holes": 1.381}, "r2scan_gap_at_one_k_point_ev": 2.269, "largest_force_left_ev_angstrom": 0.082, "structure_from_learned_potential": {"lattice_angstrom": [[9.567, 5.524, 0.0], [-9.567, 5.524, 0.0], [0.0, 0.0, 45.905]], "sites_fractional": [["Ga", 0.9995, 0.5043, 0.6099], ["Ga", 0.1659, 0.8393, 0.6102], ["Ga", 0.9963, 0.0047, 0.6094], ["Ga", 0.1634, 0.3387, 0.6102], ["Ga", 0.3296, 0.671, 0.6114], ["Ga", 0.3296, 0.1753, 0.6128], ["Ga", 0.4969, 0.5044, 0.6122], ["Ga", 0.6612, 0.8349, 0.6102], ["Ga", 0.4936, 0.0046, 0.6121], ["Ga", 0.6622, 0.3395, 0.6127], ["Ga", 0.8309, 0.6709, 0.6097], ["Ga", 0.8277, 0.1703, 0.6103], ["N", 0.1652, 0.6725, 0.5968], ["N", 0.3299, 0.0086, 0.5977], ["N", 0.1642, 0.1715, 0.5971], ["N", 0.3312, 0.505, 0.5973], ["N", 0.4944, 0.8382, 0.597], ["N", 0.4968, 0.3385, 0.5976], ["N", 0.6635, 0.669, 0.5969], ["N", 0.8282, 0.0023, 0.5968], ["N", 0.6606, 0.1716, 0.5976], ["N", 0.8307, 0.503, 0.5975], ["N", 0.9983, 0.8375, 0.5966], ["N", 0.9964, 0.3353, 0.5963], ["Ga", 0.167, 0.6674, 0.5545], ["Ga", 0.3334, 0.0017, 0.555], ["Ga", 0.1673, 0.1675, 0.5546], ["Ga", 0.3336, 0.5009, 0.5548], ["Ga", 0.4989, 0.8341, 0.5548], ["Ga", 0.4997, 0.3339, 0.5552], ["Ga", 0.6658, 0.6665, 0.5546], ["Ga", 0.8325, 0.0002, 0.5544], ["Ga", 0.6654, 0.1673, 0.5551], ["Ga", 0.8325, 0.4996, 0.5548], ["Ga", 1.0, 0.8337, 0.5543], ["Ga", 0.9997, 0.3332, 0.5543], ["N", 0.0, 0.5, 0.5407], ["N", 0.1667, 0.8333, 0.5407], ["N", 0.0, 0.0, 0.5407], ["N", 0.1667, 0.3333, 0.5407], ["N", 0.3333, 0.6667, 0.5407], ["N", 0.3333, 0.1667, 0.5407], ["N", 0.5, 0.5, 0.5407], ["N", 0.6667, 0.8333, 0.5407], ["N", 0.5, 0.0, 0.5407], ["N", 0.6667, 0.3333, 0.5407], ["N", 0.8333, 0.6667, 0.5407], ["N", 0.8333, 0.1667, 0.5407], ["Ga", 0.0, 0.5, 0.4981], ["Ga", 0.1667, 0.8333, 0.4981], ["Ga", 0.0, 0.0, 0.4981], ["Ga", 0.1667, 0.3333, 0.4981], ["Ga", 0.3333, 0.6667, 0.4981], ["Ga", 0.3333, 0.1667, 0.4981], ["Ga", 0.5, 0.5, 0.4981], ["Ga", 0.6667, 0.8333, 0.4981], ["Ga", 0.5, 0.0, 0.4981], ["Ga", 0.6667, 0.3333, 0.4981], ["Ga", 0.8333, 0.6667, 0.4981], ["Ga", 0.8333, 0.1667, 0.4981], ["N", 0.1667, 0.6667, 0.4841], ["N", 0.3333, 1.0, 0.4841], ["N", 0.1667, 0.1667, 0.4841], ["N", 0.3333, 0.5, 0.4841], ["N", 0.5, 0.8333, 0.4841], ["N", 0.5, 0.3333, 0.4841], ["N", 0.6667, 0.6667, 0.4841], ["N", 0.8333, 1.0, 0.4841], ["N", 0.6667, 0.1667, 0.4841], ["N", 0.8333, 0.5, 0.4841], ["N", 0.0, 0.8333, 0.4841], ["N", 1.0, 0.3333, 0.4841], ["Ga", 0.1667, 0.6667, 0.4415], ["Ga", 0.3333, 1.0, 0.4415], ["Ga", 0.1667, 0.1667, 0.4415], ["Ga", 0.3333, 0.5, 0.4415], ["Ga", 0.5, 0.8333, 0.4415], ["Ga", 0.5, 0.3333, 0.4415], ["Ga", 0.6667, 0.6667, 0.4415], ["Ga", 0.8333, 1.0, 0.4415], ["Ga", 0.6667, 0.1667, 0.4415], ["Ga", 0.8333, 0.5, 0.4415], ["Ga", 0.0, 0.8333, 0.4415], ["Ga", 1.0, 0.3333, 0.4415], ["N", 0.0, 0.5, 0.4275], ["N", 0.1667, 0.8333, 0.4275], ["N", 0.0, 0.0, 0.4275], ["N", 0.1667, 0.3333, 0.4275], ["N", 0.3333, 0.6667, 0.4275], ["N", 0.3333, 0.1667, 0.4275], ["N", 0.5, 0.5, 0.4275], ["N", 0.6667, 0.8333, 0.4275], ["N", 0.5, 0.0, 0.4275], ["N", 0.6667, 0.3333, 0.4275], ["N", 0.8333, 0.6667, 0.4275], ["N", 0.8333, 0.1667, 0.4275], ["Ga", 0.0, 0.5, 0.3849], ["Ga", 0.1667, 0.8333, 0.3849], ["Ga", 0.0, 0.0, 0.3849], ["Ga", 0.1667, 0.3333, 0.3849], ["Ga", 0.3333, 0.6667, 0.3849], ["Ga", 0.3333, 0.1667, 0.3849], ["Ga", 0.5, 0.5, 0.3849], ["Ga", 0.6667, 0.8333, 0.3849], ["Ga", 0.5, 0.0, 0.3849], ["Ga", 0.6667, 0.3333, 0.3849], ["Ga", 0.8333, 0.6667, 0.3849], ["Ga", 0.8333, 0.1667, 0.3849], ["N", 0.1667, 0.6667, 0.371], ["N", 0.3333, 1.0, 0.371], ["N", 0.1667, 0.1667, 0.371], ["N", 0.3333, 0.5, 0.371], ["N", 0.5, 0.8333, 0.371], ["N", 0.5, 0.3333, 0.371], ["N", 0.6667, 0.6667, 0.371], ["N", 0.8333, 1.0, 0.371], ["N", 0.6667, 0.1667, 0.371], ["N", 0.8333, 0.5, 0.371], ["N", 0.0, 0.8333, 0.371], ["N", 1.0, 0.3333, 0.371], ["H", 0.3333, 1.0, 0.3487], ["H", 0.1667, 0.1667, 0.3487], ["H", 0.3333, 0.5, 0.3487], ["H", 0.5, 0.8333, 0.3487], ["H", 0.6667, 0.6667, 0.3487], ["H", 0.6667, 0.1667, 0.3487], ["H", 0.8333, 0.5, 0.3487], ["H", 0.0, 0.8333, 0.3487], ["H", 1.0, 0.3333, 0.3487], ["Ga", 0.999, 0.4963, 0.0007], ["Ga", 0.1677, 0.8304, 0.9983], ["Ga", 0.0014, 0.9985, 0.998], ["Ga", 0.1683, 0.3283, 0.9998], ["Ga", 0.3348, 0.6616, 0.0014], ["Ga", 0.3328, 0.1613, 0.9977], ["Ga", 0.5003, 0.4955, 0.0016], ["Ga", 0.6687, 0.8318, 0.0007], ["Ga", 0.4995, 0.9958, 0.9985], ["Ga", 0.6718, 0.3332, 0.0009], ["Ga", 0.8386, 0.6645, 0.0003], ["Ga", 0.8332, 0.1623, 0.0014], ["N", 0.1676, 0.6645, 0.0135], ["N", 0.3342, 0.9958, 0.0127], ["N", 0.1693, 0.1631, 0.0138], ["N", 0.3327, 0.4952, 0.0151], ["N", 0.5008, 0.8317, 0.014], ["N", 0.5006, 0.328, 0.0135], ["N", 0.6702, 0.665, 0.0135], ["N", 0.8346, 0.9965, 0.0141], ["N", 0.665, 0.1611, 0.0139], ["N", 0.8352, 0.4981, 0.0153], ["N", 0.0042, 0.8339, 0.0135], ["N", 0.0004, 0.3293, 0.0139], ["Ga", 0.1667, 0.667, 0.0563], ["Ga", 0.3334, 0.9997, 0.0557], ["Ga", 0.1672, 0.166, 0.056], ["Ga", 0.3328, 0.499, 0.057], ["Ga", 0.5003, 0.8338, 0.0565], ["Ga", 0.4995, 0.3318, 0.0562], ["Ga", 0.6676, 0.6666, 0.0564], ["Ga", 0.8342, 0.9995, 0.0565], ["Ga", 0.666, 0.1655, 0.0564], ["Ga", 0.8336, 0.4999, 0.0571], ["Ga", 0.0012, 0.8342, 0.056], ["Ga", 0.0005, 0.333, 0.0565], ["N", 0.0, 0.5, 0.0705], ["N", 0.1667, 0.8333, 0.0705], ["N", 0.0, 0.0, 0.0705], ["N", 0.1667, 0.3333, 0.0705], ["N", 0.3333, 0.6667, 0.0705], ["N", 0.3333, 0.1667, 0.0705], ["N", 0.5, 0.5, 0.0705], ["N", 0.6667, 0.8333, 0.0705], ["N", 0.5, 0.0, 0.0705], ["N", 0.6667, 0.3333, 0.0705], ["N", 0.8333, 0.6667, 0.0705], ["N", 0.8333, 0.1667, 0.0705], ["Ga", 0.0, 0.5, 0.1132], ["Ga", 0.1667, 0.8333, 0.1132], ["Ga", 0.0, 0.0, 0.1132], ["Ga", 0.1667, 0.3333, 0.1132], ["Ga", 0.3333, 0.6667, 0.1132], ["Ga", 0.3333, 0.1667, 0.1132], ["Ga", 0.5, 0.5, 0.1132], ["Ga", 0.6667, 0.8333, 0.1132], ["Ga", 0.5, 0.0, 0.1132], ["Ga", 0.6667, 0.3333, 0.1132], ["Ga", 0.8333, 0.6667, 0.1132], ["Ga", 0.8333, 0.1667, 0.1132], ["N", 0.1667, 0.6667, 0.1271], ["N", 0.3333, 1.0, 0.1271], ["N", 0.1667, 0.1667, 0.1271], ["N", 0.3333, 0.5, 0.1271], ["N", 0.5, 0.8333, 0.1271], ["N", 0.5, 0.3333, 0.1271], ["N", 0.6667, 0.6667, 0.1271], ["N", 0.8333, 1.0, 0.1271], ["N", 0.6667, 0.1667, 0.1271], ["N", 0.8333, 0.5, 0.1271], ["N", 0.0, 0.8333, 0.1271], ["N", 1.0, 0.3333, 0.1271], ["Ga", 0.1667, 0.6667, 0.1697], ["Ga", 0.3333, 1.0, 0.1697], ["Ga", 0.1667, 0.1667, 0.1697], ["Ga", 0.3333, 0.5, 0.1697], ["Ga", 0.5, 0.8333, 0.1697], ["Ga", 0.5, 0.3333, 0.1697], ["Ga", 0.6667, 0.6667, 0.1697], ["Ga", 0.8333, 1.0, 0.1697], ["Ga", 0.6667, 0.1667, 0.1697], ["Ga", 0.8333, 0.5, 0.1697], ["Ga", 0.0, 0.8333, 0.1697], ["Ga", 1.0, 0.3333, 0.1697], ["N", 0.0, 0.5, 0.1837], ["N", 0.1667, 0.8333, 0.1837], ["N", 0.0, 0.0, 0.1837], ["N", 0.1667, 0.3333, 0.1837], ["N", 0.3333, 0.6667, 0.1837], ["N", 0.3333, 0.1667, 0.1837], ["N", 0.5, 0.5, 0.1837], ["N", 0.6667, 0.8333, 0.1837], ["N", 0.5, 0.0, 0.1837], ["N", 0.6667, 0.3333, 0.1837], ["N", 0.8333, 0.6667, 0.1837], ["N", 0.8333, 0.1667, 0.1837], ["Ga", 0.0, 0.5, 0.2263], ["Ga", 0.1667, 0.8333, 0.2263], ["Ga", 0.0, 0.0, 0.2263], ["Ga", 0.1667, 0.3333, 0.2263], ["Ga", 0.3333, 0.6667, 0.2263], ["Ga", 0.3333, 0.1667, 0.2263], ["Ga", 0.5, 0.5, 0.2263], ["Ga", 0.6667, 0.8333, 0.2263], ["Ga", 0.5, 0.0, 0.2263], ["Ga", 0.6667, 0.3333, 0.2263], ["Ga", 0.8333, 0.6667, 0.2263], ["Ga", 0.8333, 0.1667, 0.2263], ["N", 0.1667, 0.6667, 0.2403], ["N", 0.3333, 1.0, 0.2403], ["N", 0.1667, 0.1667, 0.2403], ["N", 0.3333, 0.5, 0.2403], ["N", 0.5, 0.8333, 0.2403], ["N", 0.5, 0.3333, 0.2403], ["N", 0.6667, 0.6667, 0.2403], ["N", 0.8333, 1.0, 0.2403], ["N", 0.6667, 0.1667, 0.2403], ["N", 0.8333, 0.5, 0.2403], ["N", 0.0, 0.8333, 0.2403], ["N", 1.0, 0.3333, 0.2403], ["H", 0.3333, 1.0, 0.2625], ["H", 0.1667, 0.1667, 0.2625], ["H", 0.3333, 0.5, 0.2625], ["H", 0.5, 0.8333, 0.2625], ["H", 0.6667, 0.6667, 0.2625], ["H", 0.6667, 0.1667, 0.2625], ["H", 0.8333, 0.5, 0.2625], ["H", 0.0, 0.8333, 0.2625], ["H", 1.0, 0.3333, 0.2625], ["O", 0.6815, 0.1872, 0.9174], ["O", 0.0031, 0.8245, 0.7034], ["Mg", 0.3189, 0.8327, 0.6749], ["O", 0.1314, 0.1835, 0.6972], ["Mg", 0.8206, 0.6352, 0.8897], ["Mg", 0.0232, 0.4732, 0.8848], ["O", 0.3448, 0.6547, 0.961], ["O", 0.8349, 0.5227, 0.6996], ["O", 0.0688, 0.4051, 0.7991], ["O", 0.8177, 0.1669, 0.6501], ["Mg", 0.8253, 0.3445, 0.6713], ["Ti", 0.4, 0.9469, 0.8539], ["O", 0.4172, 0.3268, 0.7091], ["Mg", 0.0063, 0.1692, 0.9374], ["Ti", 0.7756, 0.0397, 0.7799], ["O", 0.8785, 0.5025, 0.9107], ["Mg", 0.0691, 0.8197, 0.8283], ["Ti", 0.6722, 0.0115, 0.939], ["O", 0.9777, 0.1994, 0.7472], ["Mg", 0.5257, 0.21, 0.9382], ["Ti", 0.1661, 0.1819, 0.8698], ["Ti", 0.4945, 0.6829, 0.6739], ["Ti", 0.9901, 0.0641, 0.727], ["O", 0.7214, 0.1633, 0.7983], ["O", 0.4862, 0.4993, 0.9617], ["Ti", 0.3315, 0.6825, 0.8821], ["O", 0.2629, 0.9514, 0.8368], ["O", 0.8497, 0.0174, 0.7001], ["O", 0.1443, 0.6616, 0.6975], ["Mg", 0.6494, 0.0063, 0.6701], ["Mg", 0.9219, 0.3343, 0.7329], ["O", 0.0029, 0.0106, 0.9589], ["O", 0.8245, 0.0836, 0.8482], ["Ti", 0.5066, 0.6554, 0.9423], ["O", 0.315, 0.5003, 0.6946], ["O", 0.1751, 0.826, 0.9564], ["O", 0.9315, 0.8513, 0.8036], ["Mg", 0.3352, 0.8116, 0.9352], ["Ti", 0.4925, 0.4855, 0.7894], ["O", 0.4215, 0.7964, 0.8412], ["O", 0.1602, 0.8487, 0.651], ["Mg", 0.1695, 0.483, 0.9401], ["O", 0.9992, 0.7859, 0.9107], ["Mg", 0.9769, 0.1674, 0.6703], ["O", 0.8801, 0.6629, 0.9618], ["O", 0.5912, 0.6045, 0.7594], ["O", 0.4042, 0.0805, 0.7134], ["O", 0.8317, 0.9115, 0.7516], ["O", 0.9949, 0.3564, 0.6942], ["O", 0.7445, 0.9981, 0.9055], ["O", 0.7372, 0.2923, 0.7486], ["O", 0.6995, 0.8867, 0.801], ["O", 0.048, 0.011, 0.851], ["O", 0.489, 0.18, 0.7628], ["Ti", 0.3484, 0.1853, 0.7386], ["Ti", 0.7434, 0.5302, 0.8302], ["Mg", 0.2627, 0.6162, 0.8204], ["O", 0.9966, 0.0001, 0.6499], ["Ti", 0.8791, 0.9552, 0.833], ["O", 0.0006, 0.4913, 0.9602], ["Ti", 0.5857, 0.1234, 0.7316], ["O", 0.353, 0.4891, 0.9146], ["Mg", 0.4932, 0.1786, 0.673], ["O", 0.6607, 0.354, 0.6532], ["O", 0.8241, 0.1454, 0.96], ["O", 0.5009, 0.5201, 0.6524], ["O", 0.1291, 0.6836, 0.8043], ["O", 0.0085, 0.4934, 0.6494], ["Mg", 0.6814, 0.5408, 0.6737], ["O", 0.3412, 0.2106, 0.6533], ["O", 0.6819, 0.631, 0.8095], ["Ti", 0.8027, 0.7543, 0.7751], ["O", 0.9519, 0.1217, 0.8008], ["O", 0.8245, 0.4558, 0.8008], ["O", 0.15, 0.1519, 0.9094], ["O", 0.6377, 0.6372, 0.9107], ["Mg", 0.1268, 0.9789, 0.9346], ["O", 0.3371, 0.1543, 0.9573], ["Ti", 0.9727, 0.647, 0.7202], ["O", 0.3398, 0.8632, 0.8895], ["Ti", 0.9467, 0.26, 0.8332], ["O", 0.6456, 0.0053, 0.7466], ["O", 0.317, 0.6659, 0.6523], ["O", 0.5521, 0.1233, 0.8602], ["Ti", 0.4862, 0.487, 0.8904], ["O", 0.6649, 0.174, 0.6961], ["O", 0.486, 0.775, 0.9141], ["Mg", 0.4571, 0.5092, 0.7267], ["O", 0.4769, 0.005, 0.6524], ["O", 0.4066, 0.5675, 0.8067], ["O", 0.7493, 0.8159, 0.8545], ["O", 0.347, 0.2933, 0.8614], ["O", 0.5676, 0.3656, 0.8061], ["O", 0.1638, 0.0887, 0.7469], ["Ti", 0.661, 0.2823, 0.7858], ["O", 0.0944, 0.2861, 0.8547], ["Mg", 0.6516, 0.8044, 0.8901], ["Ti", 0.0016, 0.847, 0.6649], ["Ti", 0.84, 0.3495, 0.9347], ["O", 0.5032, 0.833, 0.6957], ["O", 0.6962, 0.3326, 0.9615], ["O", 0.6429, 0.4752, 0.8643], ["Ti", 0.0082, 0.5281, 0.7873], ["O", 0.9032, 0.6536, 0.8478], ["O", 0.8748, 0.3387, 0.8562], ["O", 0.1603, 0.3349, 0.6507], ["O", 0.8427, 0.6918, 0.6503], ["Mg", 0.1289, 0.2659, 0.7783], ["O", 0.6458, 0.8318, 0.9597], ["O", 0.4835, 0.3264, 0.9097], ["Ti", 0.1412, 0.5149, 0.6778], ["O", 0.3434, 0.3525, 0.7651], ["O", 0.6087, 0.6605, 0.7008], ["O", 0.1687, 0.3242, 0.9598], ["Mg", 0.566, 0.7288, 0.8298], ["O", 0.1831, 0.6276, 0.913], ["O", 0.9808, 0.325, 0.9168], ["O", 0.5006, 0.991, 0.9563], ["O", 0.89, 0.686, 0.7542], ["O", 0.6278, 0.8254, 0.6495], ["O", 0.1873, 0.5671, 0.8592], ["Mg", 0.325, 0.3119, 0.9381], ["Ti", 0.0072, 0.6715, 0.9373], ["Mg", 0.7323, 0.1492, 0.8774], ["O", 0.4727, 0.6247, 0.8674], ["Mg", 0.6746, 0.86, 0.721], ["O", 0.0139, 0.5302, 0.7474], ["Ti", 0.2856, 0.3163, 0.6775], ["Mg", 0.5088, 0.2682, 0.8689]]}, "structure_after_r2scan": {"lattice_angstrom": [[9.567, 5.524, 0.0], [-9.567, 5.524, 0.0], [0.0, 0.0, 45.905]], "sites_fractional": [["Ga", 0.0012, 0.5021, 0.6104], ["Ga", 0.1677, 0.8373, 0.6104], ["Ga", 0.9981, 0.0022, 0.6098], ["Ga", 0.165, 0.3362, 0.6105], ["Ga", 0.3312, 0.6683, 0.6115], ["Ga", 0.3315, 0.1735, 0.613], ["Ga", 0.4989, 0.5028, 0.6122], ["Ga", 0.6628, 0.833, 0.6103], ["Ga", 0.4953, 0.0024, 0.6124], ["Ga", 0.6639, 0.3374, 0.613], ["Ga", 0.8327, 0.6691, 0.6099], ["Ga", 0.8295, 0.1682, 0.6106], ["N", 0.1669, 0.6704, 0.5971], ["N", 0.3317, 0.0068, 0.5979], ["N", 0.1658, 0.1694, 0.5973], ["N", 0.3327, 0.5028, 0.5975], ["N", 0.4958, 0.8361, 0.5973], ["N", 0.4987, 0.3368, 0.5978], ["N", 0.6656, 0.6677, 0.597], ["N", 0.8303, 0.0005, 0.5971], ["N", 0.6623, 0.1696, 0.5979], ["N", 0.8326, 0.5013, 0.5977], ["N", 0.0001, 0.8356, 0.5967], ["N", 0.9982, 0.3336, 0.5966], ["Ga", 0.1671, 0.6672, 0.5546], ["Ga", 0.3337, 0.0016, 0.5551], ["Ga", 0.1674, 0.1673, 0.5547], ["Ga", 0.3337, 0.5006, 0.5549], ["Ga", 0.4991, 0.834, 0.5549], ["Ga", 0.5, 0.3338, 0.5553], ["Ga", 0.6662, 0.6665, 0.5546], ["Ga", 0.8328, 0.0001, 0.5546], ["Ga", 0.6656, 0.1671, 0.5553], ["Ga", 0.8328, 0.4995, 0.555], ["Ga", 0.0002, 0.8335, 0.5543], ["Ga", 0.9998, 0.3331, 0.5544], ["N", 0.0, 0.5, 0.5407], ["N", 0.1667, 0.8333, 0.5407], ["N", 0.0, 0.0, 0.5407], ["N", 0.1667, 0.3333, 0.5407], ["N", 0.3333, 0.6667, 0.5407], ["N", 0.3333, 0.1667, 0.5407], ["N", 0.5, 0.5, 0.5407], ["N", 0.6667, 0.8333, 0.5407], ["N", 0.5, 0.0, 0.5407], ["N", 0.6667, 0.3333, 0.5407], ["N", 0.8333, 0.6667, 0.5407], ["N", 0.8333, 0.1667, 0.5407], ["Ga", 0.0, 0.5, 0.4981], ["Ga", 0.1667, 0.8333, 0.4981], ["Ga", 0.0, 0.0, 0.4981], ["Ga", 0.1667, 0.3333, 0.4981], ["Ga", 0.3333, 0.6667, 0.4981], ["Ga", 0.3333, 0.1667, 0.4981], ["Ga", 0.5, 0.5, 0.4981], ["Ga", 0.6667, 0.8333, 0.4981], ["Ga", 0.5, 0.0, 0.4981], ["Ga", 0.6667, 0.3333, 0.4981], ["Ga", 0.8333, 0.6667, 0.4981], ["Ga", 0.8333, 0.1667, 0.4981], ["N", 0.1667, 0.6667, 0.4841], ["N", 0.3333, 1.0, 0.4841], ["N", 0.1667, 0.1667, 0.4841], ["N", 0.3333, 0.5, 0.4841], ["N", 0.5, 0.8333, 0.4841], ["N", 0.5, 0.3333, 0.4841], ["N", 0.6667, 0.6667, 0.4841], ["N", 0.8333, 1.0, 0.4841], ["N", 0.6667, 0.1667, 0.4841], ["N", 0.8333, 0.5, 0.4841], ["N", 0.0, 0.8333, 0.4841], ["N", 1.0, 0.3333, 0.4841], ["Ga", 0.1667, 0.6667, 0.4415], ["Ga", 0.3333, 1.0, 0.4415], ["Ga", 0.1667, 0.1667, 0.4415], ["Ga", 0.3333, 0.5, 0.4415], ["Ga", 0.5, 0.8333, 0.4415], ["Ga", 0.5, 0.3333, 0.4415], ["Ga", 0.6667, 0.6667, 0.4415], ["Ga", 0.8333, 1.0, 0.4415], ["Ga", 0.6667, 0.1667, 0.4415], ["Ga", 0.8333, 0.5, 0.4415], ["Ga", 0.0, 0.8333, 0.4415], ["Ga", 1.0, 0.3333, 0.4415], ["N", 0.0, 0.5, 0.4275], ["N", 0.1667, 0.8333, 0.4275], ["N", 0.0, 0.0, 0.4275], ["N", 0.1667, 0.3333, 0.4275], ["N", 0.3333, 0.6667, 0.4275], ["N", 0.3333, 0.1667, 0.4275], ["N", 0.5, 0.5, 0.4275], ["N", 0.6667, 0.8333, 0.4275], ["N", 0.5, 0.0, 0.4275], ["N", 0.6667, 0.3333, 0.4275], ["N", 0.8333, 0.6667, 0.4275], ["N", 0.8333, 0.1667, 0.4275], ["Ga", 0.0, 0.5, 0.3849], ["Ga", 0.1667, 0.8333, 0.3849], ["Ga", 0.0, 0.0, 0.3849], ["Ga", 0.1667, 0.3333, 0.3849], ["Ga", 0.3333, 0.6667, 0.3849], ["Ga", 0.3333, 0.1667, 0.3849], ["Ga", 0.5, 0.5, 0.3849], ["Ga", 0.6667, 0.8333, 0.3849], ["Ga", 0.5, 0.0, 0.3849], ["Ga", 0.6667, 0.3333, 0.3849], ["Ga", 0.8333, 0.6667, 0.3849], ["Ga", 0.8333, 0.1667, 0.3849], ["N", 0.1667, 0.6667, 0.371], ["N", 0.3333, 1.0, 0.371], ["N", 0.1667, 0.1667, 0.371], ["N", 0.3333, 0.5, 0.371], ["N", 0.5, 0.8333, 0.371], ["N", 0.5, 0.3333, 0.371], ["N", 0.6667, 0.6667, 0.371], ["N", 0.8333, 1.0, 0.371], ["N", 0.6667, 0.1667, 0.371], ["N", 0.8333, 0.5, 0.371], ["N", 0.0, 0.8333, 0.371], ["N", 1.0, 0.3333, 0.371], ["H", 0.3333, 1.0, 0.3487], ["H", 0.1667, 0.1667, 0.3487], ["H", 0.3333, 0.5, 0.3487], ["H", 0.5, 0.8333, 0.3487], ["H", 0.6667, 0.6667, 0.3487], ["H", 0.6667, 0.1667, 0.3487], ["H", 0.8333, 0.5, 0.3487], ["H", 0.0, 0.8333, 0.3487], ["H", 1.0, 0.3333, 0.3487], ["Ga", 0.9998, 0.4973, 0.0005], ["Ga", 0.1683, 0.8308, 0.9984], ["Ga", 0.0021, 0.9994, 0.9983], ["Ga", 0.169, 0.3291, 0.9999], ["Ga", 0.3356, 0.6621, 0.0011], ["Ga", 0.3339, 0.1622, 0.998], ["Ga", 0.5006, 0.4966, 0.0018], ["Ga", 0.6691, 0.8326, 0.0007], ["Ga", 0.5001, 0.9964, 0.9985], ["Ga", 0.6729, 0.3341, 0.0008], ["Ga", 0.8387, 0.6654, 0.0006], ["Ga", 0.8333, 0.1626, 0.0012], ["N", 0.1683, 0.665, 0.0134], ["N", 0.3347, 0.9962, 0.0127], ["N", 0.1701, 0.164, 0.0138], ["N", 0.3333, 0.496, 0.0152], ["N", 0.5013, 0.8323, 0.014], ["N", 0.5021, 0.3293, 0.0134], ["N", 0.6707, 0.666, 0.0135], ["N", 0.8351, 0.9973, 0.0141], ["N", 0.6657, 0.1618, 0.0138], ["N", 0.8364, 0.4991, 0.0152], ["N", 0.0048, 0.8344, 0.0135], ["N", 0.0005, 0.33, 0.0137], ["Ga", 0.1668, 0.667, 0.0562], ["Ga", 0.3334, 0.9996, 0.0557], ["Ga", 0.1673, 0.1662, 0.056], ["Ga", 0.3327, 0.4992, 0.057], ["Ga", 0.5001, 0.8338, 0.0564], ["Ga", 0.4997, 0.332, 0.0562], ["Ga", 0.6676, 0.6669, 0.0565], ["Ga", 0.8342, 0.9996, 0.0565], ["Ga", 0.666, 0.1655, 0.0564], ["Ga", 0.8337, 0.5, 0.057], ["Ga", 0.0013, 0.8343, 0.056], ["Ga", 0.0004, 0.3331, 0.0564], ["N", 0.0, 0.5, 0.0705], ["N", 0.1667, 0.8333, 0.0705], ["N", 0.0, 0.0, 0.0705], ["N", 0.1667, 0.3333, 0.0705], ["N", 0.3333, 0.6667, 0.0705], ["N", 0.3333, 0.1667, 0.0705], ["N", 0.5, 0.5, 0.0705], ["N", 0.6667, 0.8333, 0.0705], ["N", 0.5, 0.0, 0.0705], ["N", 0.6667, 0.3333, 0.0705], ["N", 0.8333, 0.6667, 0.0705], ["N", 0.8333, 0.1667, 0.0705], ["Ga", 0.0, 0.5, 0.1132], ["Ga", 0.1667, 0.8333, 0.1132], ["Ga", 0.0, 0.0, 0.1132], ["Ga", 0.1667, 0.3333, 0.1132], ["Ga", 0.3333, 0.6667, 0.1132], ["Ga", 0.3333, 0.1667, 0.1132], ["Ga", 0.5, 0.5, 0.1132], ["Ga", 0.6667, 0.8333, 0.1132], ["Ga", 0.5, 0.0, 0.1132], ["Ga", 0.6667, 0.3333, 0.1132], ["Ga", 0.8333, 0.6667, 0.1132], ["Ga", 0.8333, 0.1667, 0.1132], ["N", 0.1667, 0.6667, 0.1271], ["N", 0.3333, 1.0, 0.1271], ["N", 0.1667, 0.1667, 0.1271], ["N", 0.3333, 0.5, 0.1271], ["N", 0.5, 0.8333, 0.1271], ["N", 0.5, 0.3333, 0.1271], ["N", 0.6667, 0.6667, 0.1271], ["N", 0.8333, 1.0, 0.1271], ["N", 0.6667, 0.1667, 0.1271], ["N", 0.8333, 0.5, 0.1271], ["N", 0.0, 0.8333, 0.1271], ["N", 1.0, 0.3333, 0.1271], ["Ga", 0.1667, 0.6667, 0.1697], ["Ga", 0.3333, 1.0, 0.1697], ["Ga", 0.1667, 0.1667, 0.1697], ["Ga", 0.3333, 0.5, 0.1697], ["Ga", 0.5, 0.8333, 0.1697], ["Ga", 0.5, 0.3333, 0.1697], ["Ga", 0.6667, 0.6667, 0.1697], ["Ga", 0.8333, 1.0, 0.1697], ["Ga", 0.6667, 0.1667, 0.1697], ["Ga", 0.8333, 0.5, 0.1697], ["Ga", 0.0, 0.8333, 0.1697], ["Ga", 1.0, 0.3333, 0.1697], ["N", 0.0, 0.5, 0.1837], ["N", 0.1667, 0.8333, 0.1837], ["N", 0.0, 0.0, 0.1837], ["N", 0.1667, 0.3333, 0.1837], ["N", 0.3333, 0.6667, 0.1837], ["N", 0.3333, 0.1667, 0.1837], ["N", 0.5, 0.5, 0.1837], ["N", 0.6667, 0.8333, 0.1837], ["N", 0.5, 0.0, 0.1837], ["N", 0.6667, 0.3333, 0.1837], ["N", 0.8333, 0.6667, 0.1837], ["N", 0.8333, 0.1667, 0.1837], ["Ga", 0.0, 0.5, 0.2263], ["Ga", 0.1667, 0.8333, 0.2263], ["Ga", 0.0, 0.0, 0.2263], ["Ga", 0.1667, 0.3333, 0.2263], ["Ga", 0.3333, 0.6667, 0.2263], ["Ga", 0.3333, 0.1667, 0.2263], ["Ga", 0.5, 0.5, 0.2263], ["Ga", 0.6667, 0.8333, 0.2263], ["Ga", 0.5, 0.0, 0.2263], ["Ga", 0.6667, 0.3333, 0.2263], ["Ga", 0.8333, 0.6667, 0.2263], ["Ga", 0.8333, 0.1667, 0.2263], ["N", 0.1667, 0.6667, 0.2403], ["N", 0.3333, 1.0, 0.2403], ["N", 0.1667, 0.1667, 0.2403], ["N", 0.3333, 0.5, 0.2403], ["N", 0.5, 0.8333, 0.2403], ["N", 0.5, 0.3333, 0.2403], ["N", 0.6667, 0.6667, 0.2403], ["N", 0.8333, 1.0, 0.2403], ["N", 0.6667, 0.1667, 0.2403], ["N", 0.8333, 0.5, 0.2403], ["N", 0.0, 0.8333, 0.2403], ["N", 1.0, 0.3333, 0.2403], ["H", 0.3333, 1.0, 0.2625], ["H", 0.1667, 0.1667, 0.2625], ["H", 0.3333, 0.5, 0.2625], ["H", 0.5, 0.8333, 0.2625], ["H", 0.6667, 0.6667, 0.2625], ["H", 0.6667, 0.1667, 0.2625], ["H", 0.8333, 0.5, 0.2625], ["H", 0.0, 0.8333, 0.2625], ["H", 1.0, 0.3333, 0.2625], ["O", 0.6838, 0.1881, 0.9169], ["O", 0.0082, 0.8198, 0.7039], ["Mg", 0.3228, 0.8269, 0.6752], ["O", 0.1351, 0.1773, 0.6977], ["Mg", 0.8255, 0.6419, 0.8885], ["Mg", 0.0279, 0.4763, 0.884], ["O", 0.3457, 0.6551, 0.9608], ["O", 0.8383, 0.519, 0.7002], ["O", 0.0719, 0.3978, 0.7992], ["O", 0.821, 0.1631, 0.6505], ["Mg", 0.8288, 0.34, 0.6716], ["Ti", 0.4065, 0.9472, 0.8523], ["O", 0.4221, 0.3216, 0.7092], ["Mg", 0.0086, 0.1708, 0.9375], ["Ti", 0.7845, 0.0372, 0.7803], ["O", 0.8822, 0.5054, 0.9104], ["Mg", 0.079, 0.8077, 0.8255], ["Ti", 0.6727, 0.0141, 0.9384], ["O", 0.9752, 0.1888, 0.7477], ["Mg", 0.5282, 0.2107, 0.9383], ["Ti", 0.1732, 0.1868, 0.8704], ["Ti", 0.4988, 0.6786, 0.6737], ["Ti", 0.9903, 0.0556, 0.727], ["O", 0.7284, 0.1582, 0.7986], ["O", 0.4873, 0.502, 0.962], ["Ti", 0.3347, 0.6863, 0.8818], ["O", 0.2692, 0.9492, 0.8346], ["O", 0.852, 0.0112, 0.7002], ["O", 0.1489, 0.6555, 0.698], ["Mg", 0.6523, 0.002, 0.6706], ["Mg", 0.9241, 0.3261, 0.7333], ["O", 0.005, 0.0121, 0.9591], ["O", 0.8328, 0.0817, 0.8484], ["Ti", 0.5125, 0.6581, 0.9421], ["O", 0.3179, 0.4935, 0.695], ["O", 0.1734, 0.8232, 0.9566], ["O", 0.9405, 0.8492, 0.804], ["Mg", 0.3361, 0.8095, 0.9353], ["Ti", 0.5025, 0.4856, 0.7893], ["O", 0.4332, 0.8006, 0.8398], ["O", 0.1621, 0.8426, 0.6513], ["Mg", 0.1735, 0.4852, 0.9397], ["O", 0.9991, 0.7877, 0.9109], ["Mg", 0.9801, 0.1621, 0.6705], ["O", 0.8763, 0.6627, 0.9618], ["O", 0.5993, 0.6055, 0.7594], ["O", 0.407, 0.075, 0.7141], ["O", 0.8379, 0.9059, 0.7516], ["O", 0.9985, 0.3505, 0.6947], ["O", 0.745, 0.9974, 0.9051], ["O", 0.7398, 0.2865, 0.749], ["O", 0.7096, 0.8838, 0.8016], ["O", 0.0588, 0.0181, 0.8517], ["O", 0.4929, 0.1762, 0.7631], ["Ti", 0.3536, 0.1814, 0.739], ["Ti", 0.7517, 0.5261, 0.8303], ["Mg", 0.2743, 0.6193, 0.8198], ["O", 0.0001, 0.9956, 0.6504], ["Ti", 0.8892, 0.9538, 0.8338], ["O", 0.0028, 0.4945, 0.9599], ["Ti", 0.5898, 0.1179, 0.7322], ["O", 0.3534, 0.4856, 0.9144], ["Mg", 0.4962, 0.175, 0.6736], ["O", 0.6637, 0.3499, 0.6536], ["O", 0.8244, 0.1449, 0.9599], ["O", 0.5056, 0.5188, 0.6524], ["O", 0.1378, 0.6787, 0.8029], ["O", 0.0111, 0.4889, 0.6499], ["Mg", 0.6856, 0.5366, 0.6739], ["O", 0.344, 0.2068, 0.6536], ["O", 0.6907, 0.628, 0.8096], ["Ti", 0.8107, 0.7514, 0.7757], ["O", 0.9601, 0.1167, 0.8012], ["O", 0.8304, 0.4491, 0.8006], ["O", 0.155, 0.1546, 0.9099], ["O", 0.6365, 0.6378, 0.9112], ["Mg", 0.1244, 0.9771, 0.9343], ["O", 0.3414, 0.1572, 0.9577], ["Ti", 0.9772, 0.6414, 0.7207], ["O", 0.3443, 0.8656, 0.8882], ["Ti", 0.9557, 0.2586, 0.8333], ["O", 0.6505, 0.0003, 0.7471], ["O", 0.3206, 0.6608, 0.6526], ["O", 0.5571, 0.1238, 0.8596], ["Ti", 0.4846, 0.4851, 0.8903], ["O", 0.6696, 0.1704, 0.6968], ["O", 0.4869, 0.7754, 0.9142], ["Mg", 0.4619, 0.5037, 0.727], ["O", 0.4802, 0.0017, 0.6529], ["O", 0.4165, 0.5668, 0.8067], ["O", 0.7599, 0.8124, 0.8556], ["O", 0.3556, 0.2993, 0.8621], ["O", 0.5742, 0.3619, 0.8065], ["O", 0.1679, 0.0944, 0.7493], ["Ti", 0.6664, 0.2773, 0.7865], ["O", 0.1029, 0.2924, 0.856], ["Mg", 0.6529, 0.8041, 0.8899], ["Ti", 0.0049, 0.8419, 0.6654], ["Ti", 0.8429, 0.3517, 0.9342], ["O", 0.5071, 0.8281, 0.6961], ["O", 0.6996, 0.3327, 0.9614], ["O", 0.6518, 0.4776, 0.8644], ["Ti", 0.0141, 0.5196, 0.7871], ["O", 0.9134, 0.649, 0.8472], ["O", 0.8808, 0.3367, 0.8558], ["O", 0.1632, 0.3308, 0.6511], ["O", 0.8464, 0.6877, 0.6506], ["Mg", 0.1368, 0.2424, 0.7766], ["O", 0.6469, 0.8322, 0.9598], ["O", 0.4883, 0.328, 0.9099], ["Ti", 0.1442, 0.5089, 0.678], ["O", 0.3561, 0.352, 0.7648], ["O", 0.6114, 0.6554, 0.701], ["O", 0.17, 0.3256, 0.9599], ["Mg", 0.5757, 0.7272, 0.8299], ["O", 0.1889, 0.629, 0.9122], ["O", 0.9831, 0.3269, 0.9167], ["O", 0.5016, 0.9914, 0.9563], ["O", 0.897, 0.6805, 0.7551], ["O", 0.6316, 0.8227, 0.6498], ["O", 0.1926, 0.574, 0.8582], ["Mg", 0.3275, 0.3128, 0.9384], ["Ti", 0.0036, 0.6713, 0.9377], ["Mg", 0.7377, 0.1488, 0.8768], ["O", 0.4771, 0.6273, 0.8675], ["Mg", 0.6763, 0.853, 0.7216], ["O", 0.0164, 0.522, 0.7473], ["Ti", 0.2876, 0.3108, 0.6778], ["Mg", 0.5167, 0.2707, 0.8691]]}, "definitions": "The barrier for holes is the channel's valence edge less the insulator's, and that for electrons is the insulator's conduction edge less the channel's. By our own rule, the glass's valence edge passes over one filled level for every 20 anions, which in oxides usually puts it 0.2 to 0.7 eV under the highest, and with nitrogen can put it further. Its conduction edge passes over up to as many empty levels that are spread over fewer than ten atoms.", "run_times": ["r²SCAN and HSE06 on the channel's crystal (4 atoms): 11 s on 16 vCPUs (Intel Xeon).", "melt, quench and vibrations of the glass with PET-MAD, 6 runs (115 atoms): 2,374 to 3,459 s each on 4 vCPUs (AMD EPYC).", "r²SCAN relaxation of the glass in the DFT code, 6 runs (115 atoms): 113 to 442 s each on 16 vCPUs (AMD EPYC, Intel Xeon).", "levels of the glass in the DFT code, once with HSE06 and twice with dielectric-dependent PBE0, 6 runs (115 atoms): 313 to 863 s each on 16 vCPUs (AMD EPYC, Intel Xeon).", "melt and quench of the insulator on the channel with PET-MAD, 10 runs (297 atoms): 1,488 to 5,029 s each on 16 vCPUs (AMD EPYC, Intel Xeon).", "r²SCAN relaxation of the stack in the DFT code, 10 runs (387 atoms): 340 to 1,315 s each on 16 vCPUs (AMD EPYC, Intel Xeon)."]}